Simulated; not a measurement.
{"formula": "Mn2ZrSnO6", "space_group": "R3", "property": "magnetic ground state among collinear orders", "method": {"name": "r²SCAN+U (U = 1.7 eV on Mn)", "program": "dft", "known_error": "On oxides and halides with a U in our tests, it told rightly whether a magnet has a net moment or is an antiferromagnet in 158 of 184, missed measured ordered moments by 0.3 μB on average, and gave an order to 10 of 11 that really have none. Its competing phases and elements may have used any of our builds. Put on one zero, their energies agreed within 0.13 meV per atom in nine of ten, but about one magnetic run in fifty ended in another state."}, "notes": ["The moments are spins alone, and a site's is that within a sphere whose radius is about 0.4 of its atom's shortest bond.", "A label such as Mn1 counts that element's sites, in the structure's order.", "The values with spin–orbit coupling rest on a further run, with no atom moved and the spins started along c. All the others leave it out.", "In our tests on oxides of divalent Mn or Ni, the gap in r²SCAN with a U was mostly too narrow, by up to 1.8 eV."], "caution": "Some of these results are doubtful; see the notes after them.", "values": {"magnetic_order": "ferrimagnetic", "kind_of_order_is_decided_in_this_method": true, "net_moment_μB_per_formula_unit": 0.0, "site_moments_μB": {"Mn1": 4.18, "Mn2": -4.17}, "with_spin_orbit": {"sizes_of_spin_moments_μB": {"Mn": 4.17}}, "without_it_on_the_same_k_points": {"sizes_of_spin_moments_μB": {"Mn": 4.17}}, "list_of_orders": [{"order": "the ground state's order (spins opposed in all of the Mn1–Mn2 pairs at 3.89 Å and all at 3.96 Å)", "energy_meV_per_magnetic_atom": -20}, {"order": "spins opposed in 2/3 of the Mn1–Mn2 pairs at 3.89 Å and 2/3 at 3.96 Å", "energy_meV_per_magnetic_atom": -15.8}, {"order": "spins opposed in none of the Mn1–Mn2 pairs at 3.89 Å and all at 3.96 Å", "energy_meV_per_magnetic_atom": -13.3}, {"order": "spins opposed in all of the Mn1–Mn2 pairs at 3.89 Å and none at 3.96 Å", "energy_meV_per_magnetic_atom": -12.2}, {"order": "parallel spins", "energy_meV_per_magnetic_atom": 0}]}, "structure": {"cell": {"a": 5.403, "c": 14.291}, "sites": [["Mn", "3a", 0, 0, 0], ["Mn", "3a", 0, 0, 0.4955], ["Zr", "3a", 0, 0, 0.2169], ["Sn", "3a", 0, 0, 0.7142], ["O", "9b", 0.0467, 0.3502, 0.7842], ["O", "9b", 0.0486, 0.6932, 0.286]], "relaxed_in": "r²SCAN+U (U = 1.7 eV on Mn)", "starting_structure": "a calculated one from the Alexandria database"}, "ground_state": {"method": "r²SCAN+U", "program": "dft", "energy_above_hull_meV_per_atom": 28}, "notes_on_the_results": {"notes": ["By their coarse meshes of k-points, the list's energies can be several meV off.", "Its opposed Mn moments are equal, as in an antiferromagnet, and it counts as ferrimagnetic only because no symmetry relates their sites. Spins are opposed in all of the Mn1–Mn2 pairs at 3.89 Å and in all at 3.96 Å.", "This is the lowest state found from eight collinear starts. The list's distances and energies, per Mn, are from rougher runs with fewer k-points, on the structure relaxed from parallel spins. With the full k-points, and relaxed only where that promised a gain, this state lies 20 meV per Mn below parallel spins. Relaxing this order promised next to no gain, so its structure is the one to which the parallel start relaxed. The list leaves out further states, from −12.1 up."]}}